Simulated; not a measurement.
{"formula": "Cs2CeInCl6", "space_group": "Pmmn", "property": "electric field gradients and quadrupole couplings", "method": {"name": "r²SCAN+U (U = 1 eV on Ce)", "program": "dft", "known_error": "In our tests on 74 crystals, none a known magnet or with a U, 83 quadrupole couplings lay typically 10% from the measured ones, but small ones can be far off, and in four salts with nearly degenerate d orbitals Fe's Mössbauer splittings were mostly 1.6 to 3 times too large."}, "notes": ["The gradients are for atoms at rest. Vzz is the tensor's principal value of largest size. A coupling is the size of eQVzz/h, for the isotope's tabulated quadrupole moment Q (Stone, IAEA, INDC(NDS)-0833, 2021). A site's number counts its element's sites in the structure's order.", "Spin–orbit coupling is left out, which can move the gradients at and beside Ce and In. In our tests it moved some heavy elements' by next to nothing, and Bi's in Bi₂Se₃ by over half.", "The gradients are those of the magnetic state, whose order, uneven filling of the orbitals or slight distortion can give a site a gradient or an asymmetry that the structure's symmetry forbids. Where it makes a site's atoms differ, the largest is given. An NQR line leaves out the hyperfine field of that order, which would split it.", "The remaining notes are on the crystal's structure and ground state.", "In our tests on UO₂, CeO₂ and CeF₃, the gap in r²SCAN+U was about 1 to 3 eV too narrow (against the measured gaps in Chen and Kaltsoyannis, J. Phys. Chem. C 126, 11426, 2022; Lukens et al., Chemical Science, 2023; and Itoh et al., Journal of Luminescence, 2009).", "r²SCAN+U can choose the wrong magnetic order, or give one to a crystal that really has none."], "caution": "Some of these results are doubtful; see the notes after them.", "values": {"sites": {"Cs": {"Vzz_1e21_V_per_m2": -3.02, "asymmetry": 0.75, "isotope": "133Cs", "quadrupole_coupling_size_MHz": 0.25, "highest_NQR_line_MHz": 0.05}, "Ce": {"Vzz_1e21_V_per_m2": null}, "In": {"Vzz_1e21_V_per_m2": 1.8, "asymmetry": 0.8, "isotope": "115In", "quadrupole_coupling_size_MHz": 33.6, "highest_NQR_line_MHz": 5.3}, "Cl1": {"Vzz_1e21_V_per_m2": 3.05, "asymmetry": 0.31, "Vzz_axis": "along its bonds to Ce and In", "isotope": "35Cl", "quadrupole_coupling_size_MHz": 6.02, "highest_NQR_line_MHz": 3.06}, "Cl2": {"Vzz_1e21_V_per_m2": 3.49, "asymmetry": 0.03, "Vzz_axis": "along its bonds to Ce and In", "isotope": "35Cl", "quadrupole_coupling_size_MHz": 6.9, "highest_NQR_line_MHz": 3.45}, "Cl3": {"Vzz_1e21_V_per_m2": 2.48, "asymmetry": 0.18, "Vzz_axis": "at 14° to its shortest bond (to Ce)", "isotope": "35Cl", "quadrupole_coupling_size_MHz": 4.9, "highest_NQR_line_MHz": 2.46}}}, "structure": {"origin_choice": 2, "cell": {"a": 7.849, "b": 11.473, "c": 8.686}, "sites": [["Cs", "4e", 0.25, 0.5259, 0.2032], ["Ce", "2a", 0.25, 0.25, 0.7854], ["In", "2b", 0.25, 0.75, 0.7178], ["Cl", "4e", 0.25, 0.0101, 0.7998], ["Cl", "4f", 0.0066, 0.25, 0.0181], ["Cl", "4f", 0.5109, 0.25, 0.5778]], "relaxed_in": "r²SCAN+U (U = 1 eV on Ce)", "starting_structure": "a calculated one from the Alexandria database"}, "ground_state": {"method": "r²SCAN+U", "program": "dft", "energy_above_hull_meV_per_atom": 48, "magnetic_order": "ferromagnetic", "kind_of_order_is_decided_in_this_method": false}, "notes_on_the_results": {"notes": ["In 10²¹ V/m², Vzz comes out as −1.56 (asymmetry 0.51) at Ce. That isn't given as a value, since the f shell may be partly filled, and this calculation can't be relied on for which of its orbitals are filled.", "By Löwdin's projections, Cl1's p orbital along the axis of Vzz holds 1.76 electrons, and the two across it 1.86 each on average; Cl2's p orbital along the axis of Vzz holds 1.76 electrons, and the two across it 1.86 each on average; Cl3's p orbital along the axis of Vzz holds 1.76 electrons, and the two across it 1.86 each on average. These counts move charge from anions to cations, so they compare only between sites with like neighbours, and to about 0.03 electron. In our tests an imbalance of under 0.2 electron followed the gradient poorly.", "Where the asymmetry is near 1, Vzz's sign and axis say little.", "The remaining notes are on the crystal's structure and ground state.", "The magnetic order is undecided, since the lowest states are too close to rank with confidence. The spins lie 7.8 Å or more apart and hardly couple, so they would be paramagnetic at all but the lowest temperatures.", "The electrons with a U may settle in several states, and this is the lowest that a search found in this cell."]}, "run_times": {"this_property": ["r²SCAN+U single point with electric field gradients (20 atoms, 72 k-points, spin-polarised): 26 s on 16 vCPUs (AMD EPYC).", "r²SCAN+U single point (20 atoms, 72 k-points, spin-polarised): 33 s on 16 vCPUs (AMD EPYC).", "Together these used 16 vCPU-minutes."]}}